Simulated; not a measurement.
{"formula": "Cs3Sb2Cl9", "space_group": "P-3m1", "property": "relaxed structure and ground state", "method": {"name": "r²SCAN", "program": "dft", "spin_orbit_shift_from": {"band gap": "r²SCAN+SOC", "formation energy": "r²SCAN+SOC"}, "in_general": "The crystal is relaxed with density functional theory in a plane-wave PAW code, using r²SCAN, a meta-GGA functional, with spin. DFT starts from a learned potential's guess (PET-MAD or PET-OMat) where that lies near the starting structure, and from the starting structure too where the guess goes far. A few collinear magnetic orders are tried wherever a moment survives, and the relaxation keeps the starting symmetry unless such an order lowers it. All this is at 0 K, for perfectly ordered crystals, without zero-point energy, spin–orbit coupling, a Hubbard U or long-range dispersion forces."}, "structure": {"cell": {"a": 7.655, "c": 9.34}, "sites": [["Cs", "1a", 0, 0, 0], ["Cs", "2d", "1/3", "2/3", 0.3309], ["Sb", "2d", "1/3", "2/3", 0.8131], ["Cl", "3e", 0.5, 0, 0], ["Cl", "6i", 0.1756, 0.8244, 0.6647]], "relaxed_in": "r²SCAN", "starting_structure": "a measured one from the Crystallography Open Database", "before_relaxation": {"space_group": "P321", "cell": {"a": 7.633, "c": 9.345}, "sites": [["Cs", "1a", 0, 0, 0], ["Cs", "2d", "1/3", "2/3", 0.3241], ["Sb", "2d", "1/3", "2/3", 0.8139], ["Cl", "3e", 0.4706, 0, 0], ["Cl", "6g", 0.1517, 0.7947, 0.6781]]}}, "values": {"volume_Å3_per_atom": 33.85, "density_g_per_cm3": 3.37, "formation_energy_eV_per_atom": -1.649, "cohesive_energy_eV_per_atom": 2.99, "band_gap_eV": 2.54, "least_direct_gap_eV": 2.67, "formation_energy_with_spin_orbit_eV_per_atom": -1.643, "band_gap_with_spin_orbit_eV": 2.27, "magnetic_order": "none"}, "measured": ["Measured at an unlisted temperature, in space group P321: a = 7.633 Å and c = 9.345 Å (Zeitschrift für Kristallographie 134, 142, 1971; COD 8104220). The relaxed volume is 0.5% larger. The relaxed crystal is more symmetric than the measured one: its cell's shape differs by strains of up to 0.2%, and its atoms are displaced by up to 0.24 Å."], "notes_on_the_results": {"notes": ["Relaxed Cs₃Sb₂Cl₉: space group P-3m1, 14 atoms in the primitive cell, 33.85 Å³ per atom, 3.37 g/cm³", "The crystal began in space group P321 with 14 atoms in the primitive cell, and ended within 0.03 Å of this higher symmetry.", "Neighbours: Cs1 has 12 Cl (6 at 3.83 and 6 at 3.90 Å) [CsCl₁₂ cuboctahedron]. Cs2 has 12 Cl (3 at 3.75, 3 at 3.80 and 6 at 3.83 Å) [CsCl₁₂ cuboctahedron]. Sb has 6 Cl (3 at 2.51 and 3 at 2.82 Å). Cl1 has 2 Sb at 2.82 Å (180° apart) and 4 Cs (2 at 3.80 and 2 at 3.83 Å). Cl2 has 1 Sb at 2.51 Å and 4 Cs (1 at 3.75, 2 at 3.83 and 1 at 3.90 Å).", "DFT ends in this structure both from the starting structure and from a learned potential's guess.", "Formation energy: −1.649 eV per atom, from bcc Cs (space group Im-3m), rhombohedral Sb (space group R-3m) and Cl₂ molecules.", "Magnetism: no moments survive from a start with parallel spins.", "Band gap (r²SCAN): 2.54 eV, indirect, from Γ to a point near k = (0, 0.11, 0.44). The least direct gap is 2.67 eV, at Γ. Here k is in the reciprocal axes of the conventional cell.", "Band gap in r²SCAN, with spin–orbit coupling: 2.27 eV, against 2.54 eV without it. With it the least direct gap is 2.44 eV.", "In r²SCAN the coupling raises the formation energy by 0.006 eV per atom, to −1.643."]}, "run_times": {"this_calculation": ["r²SCAN single point, 3 runs (14 atoms, 18 k-points): from 10 s to 22 s (spin-polarised) on 4 vCPUs (AMD EPYC), summing to 54 s.", "r²SCAN relaxation, 2 runs (14 atoms, 18 k-points): 22 s (7 steps) and 29 s (8 steps) on 4 vCPUs (AMD EPYC).", "r²SCAN relaxation (14 atoms, 100 k-points, 2 steps): 9 s on 16 vCPUs (Intel Xeon).", "r²SCAN single point with band energies, 2 runs (14 atoms, 18 k-points): 23 s (bands at 24 k-points) and 25 s (bands at 15 k-points) on 4 vCPUs (AMD EPYC).", "r²SCAN+SOC single point with band energies, 2 runs (14 atoms, 18 k-points): 10 s (with a search for the band edges over many further k-points) and 12 s (bands at 9 k-points) on 16 vCPUs (AMD EPYC).", "Together these used 18 vCPU-minutes."]}}